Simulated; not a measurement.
{"series": "Permittivity and gap: anatase TiO₂ with n times 1 Ca for Ti and 2 interstitial H, in the lowest arrangement found, stress-free", "what_changes": "the share", "about": "These values are gathered from the members' own records, and the series may have further members that aren't given here. A pair of members is compared in the methods that have both. The methods disagree on it if two put it in opposite orders, each by more than any stated margin, and it's otherwise too close to tell if one is within that margin. Signs are counted likewise. A percentage is null where the mean size is within the margin. Agreement between methods doesn't show that they're right.", "quantities": [{"quantity": "1000 over the mean static permittivity", "methods_and_checks": [{"for": ["n = 0"], "about": "DFT in VASP at 0 K, in small ordered cells, from structures that the learned potential PET-MAD proposed. Each functional has its own relaxations. A ferroelectric cell's permittivity is that of one frozen domain. So a dopant or strain that makes it more polar can lower it here, and yet raise it at room temperature, by bringing the Curie point nearer. No such permittivity has a check against measurements. Of the checks against measurements that bear on such cells, r²SCAN+rVV10 passed 1 and missed 2, as the members' records say."}, {"for": ["n = 1 in 16 formula units, Ti₁₅CaH₂O₃₂", "n = 1 in 8 formula units, Ti₇CaH₂O₁₆"], "about": "DFT in VASP at 0 K, in small ordered cells, from structures that the learned potential PET-MAD proposed. Each functional has its own relaxations. A ferroelectric cell's permittivity is that of one frozen domain. So a dopant or strain that makes it more polar can lower it here, and yet raise it at room temperature, by bringing the Curie point nearer. No such permittivity has a check against measurements. Of the checks against measurements that bear on such cells, r²SCAN+rVV10 passed 1 and missed 3, as the members' records say. It missed the check of changes with doping and alloying. A doped cell is one arrangement in one shape of cell, either of which can decide the sign of a change."}], "members": [{"member": "n = 0", "r²SCAN+rVV10": 21.0, "PBEsol": 19.3, "LDA": 22.4}, {"member": "n = 1 in 16 formula units, Ti₁₅CaH₂O₃₂", "note": "By formal charges, its ions' shifts give a polarisation in µC/cm² of 1 in r²SCAN+rVV10, 0.5 in PBEsol and 0.9 in the LDA.", "r²SCAN+rVV10": 23.4, "PBEsol": 22.0, "LDA": 26.9}, {"member": "n = 1 in 8 formula units, Ti₇CaH₂O₁₆", "note": "By formal charges, its ions' shifts give a polarisation in µC/cm² of 7.5 in r²SCAN+rVV10, 7.6 in PBEsol and 8.7 in the LDA. Its own record lists a doubt.", "r²SCAN+rVV10": 29.9, "PBEsol": 28.1, "LDA": 33.4}], "agreement": {"margin": 0.4, "all methods": {"on_each_member's_sign": {"agree": 3, "disagree": 0}, "on_each_pair's_order": {"agree": 3, "disagree": 0}}, "PBEsol against r²SCAN+rVV10": {"on_each_member's_sign": {"agree": 3, "disagree": 0}, "on_each_pair's_order": {"agree": 3, "disagree": 0}, "mean_difference": -1.63, "mean_absolute_difference_as_percent_of_the_mean_size": 6.6, "mean_absolute_difference_in_changes_between_members_as_percent_of_their_mean_size": 4.5}, "LDA against r²SCAN+rVV10": {"on_each_member's_sign": {"agree": 3, "disagree": 0}, "on_each_pair's_order": {"agree": 3, "disagree": 0}, "mean_difference": 2.8, "mean_absolute_difference_as_percent_of_the_mean_size": 11.3, "mean_absolute_difference_in_changes_between_members_as_percent_of_their_mean_size": 23.6}}}, {"quantity": "the permittivity between fields of ±1 MV/cm along the most polarisable axis", "methods_and_checks": [{"for": ["n = 0"], "about": "DFT in VASP at 0 K, in small ordered cells, from structures that the learned potential PET-MAD proposed. Each functional has its own relaxations. Of the checks against measurements that bear on such cells, r²SCAN+rVV10 passed none and missed 1, as the members' records say."}, {"for": ["n = 1 in 16 formula units, Ti₁₅CaH₂O₃₂", "n = 1 in 8 formula units, Ti₇CaH₂O₁₆"], "about": "DFT in VASP at 0 K, in small ordered cells, from structures that the learned potential PET-MAD proposed. Each functional has its own relaxations. Of the checks against measurements that bear on such cells, r²SCAN+rVV10 passed none and missed 1, as the members' records say. A doped cell is one arrangement in one shape of cell, either of which can decide the sign of a change."}], "members": [{"member": "n = 0", "r²SCAN+rVV10": 57.3, "PBEsol": 62.6, "LDA": 53.1}, {"member": "n = 1 in 16 formula units, Ti₁₅CaH₂O₃₂", "r²SCAN+rVV10": 49.9, "PBEsol": 53.5, "LDA": 43.3}, {"member": "n = 1 in 8 formula units, Ti₇CaH₂O₁₆", "note": "Its own record lists a doubt.", "r²SCAN+rVV10": 41.8, "PBEsol": 44.8, "LDA": 34.4}], "agreement": {"margin": 1.6, "all methods": {"on_each_member's_sign": {"agree": 3, "disagree": 0}, "on_each_pair's_order": {"agree": 3, "disagree": 0}}, "PBEsol against r²SCAN+rVV10": {"on_each_member's_sign": {"agree": 3, "disagree": 0}, "on_each_pair's_order": {"agree": 3, "disagree": 0}, "mean_difference": 3.97, "mean_absolute_difference_as_percent_of_the_mean_size": 8.0, "mean_absolute_difference_in_changes_between_members_as_percent_of_their_mean_size": 14.8}, "LDA against r²SCAN+rVV10": {"on_each_member's_sign": {"agree": 3, "disagree": 0}, "on_each_pair's_order": {"agree": 3, "disagree": 0}, "mean_difference": -6.07, "mean_absolute_difference_as_percent_of_the_mean_size": 12.2, "mean_absolute_difference_in_changes_between_members_as_percent_of_their_mean_size": 20.6}}}, {"quantity": "the gap, in eV", "methods_and_checks": [{"for": ["n = 0"], "about": "DFT in VASP at 0 K, in small ordered cells, from structures that the learned potential PET-MAD proposed. Each functional has its own relaxations, but for the hybrids and any G₀W₀, which are on the r²SCAN+rVV10 structures. Of the checks against measurements that bear on such cells, HSE06 passed 1 and missed none, as the members' records say."}, {"for": ["n = 1 in 16 formula units, Ti₁₅CaH₂O₃₂", "n = 1 in 8 formula units, Ti₇CaH₂O₁₆"], "about": "DFT in VASP at 0 K, in small ordered cells, from structures that the learned potential PET-MAD proposed. Each functional has its own relaxations, but for the hybrids and any G₀W₀, which are on the r²SCAN+rVV10 structures. Of the checks against measurements that bear on such cells, HSE06 passed 1 and missed none, as the members' records say. A doped cell is one arrangement in one shape of cell, either of which can decide the sign of a change."}], "members": [{"member": "n = 0", "r²SCAN+rVV10": 2.55, "PBEsol": 2.14, "LDA": 2.11, "HSE06": 3.69, "dielectric-dependent hybrid": 3.5, "G₀W₀": 3.91}, {"member": "n = 1 in 16 formula units, Ti₁₅CaH₂O₃₂", "r²SCAN+rVV10": 2.57, "PBEsol": 2.21, "LDA": 2.25, "HSE06": 3.74, "dielectric-dependent hybrid": 3.66}, {"member": "n = 1 in 8 formula units, Ti₇CaH₂O₁₆", "note": "Its own record lists a doubt.", "r²SCAN+rVV10": 2.64, "PBEsol": 2.25, "LDA": 2.3, "HSE06": 3.82, "dielectric-dependent hybrid": 3.86}], "agreement": {"margin": 0.02, "all methods": {"on_each_member's_sign": {"agree": 3, "disagree": 0}, "on_each_pair's_order": {"agree": 2, "disagree": 0, "too_close_to_tell": 1}}, "PBEsol against r²SCAN+rVV10": {"on_each_member's_sign": {"agree": 3, "disagree": 0}, "on_each_pair's_order": {"agree": 2, "disagree": 0, "too_close_to_tell": 1}, "mean_difference": -0.387, "mean_absolute_difference_as_percent_of_the_mean_size": 14.9, "mean_absolute_difference_in_changes_between_members_as_percent_of_their_mean_size": 55.6}, "LDA against r²SCAN+rVV10": {"on_each_member's_sign": {"agree": 3, "disagree": 0}, "on_each_pair's_order": {"agree": 2, "disagree": 0, "too_close_to_tell": 1}, "mean_difference": -0.367, "mean_absolute_difference_as_percent_of_the_mean_size": 14.2, "mean_absolute_difference_in_changes_between_members_as_percent_of_their_mean_size": 133.3}, "HSE06 against r²SCAN+rVV10": {"on_each_member's_sign": {"agree": 3, "disagree": 0}, "on_each_pair's_order": {"agree": 2, "disagree": 0, "too_close_to_tell": 1}, "mean_difference": 1.16, "mean_absolute_difference_as_percent_of_the_mean_size": 45.0, "mean_absolute_difference_in_changes_between_members_as_percent_of_their_mean_size": 44.4}, "dielectric-dependent hybrid against r²SCAN+rVV10": {"on_each_member's_sign": {"agree": 3, "disagree": 0}, "on_each_pair's_order": {"agree": 2, "disagree": 0, "too_close_to_tell": 1}, "mean_difference": 1.09, "mean_absolute_difference_as_percent_of_the_mean_size": 42.0, "mean_absolute_difference_in_changes_between_members_as_percent_of_their_mean_size": 300.0}}}]}